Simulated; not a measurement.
{"formula": "Au14GeSb", "space_group": "Amm2", "property": "orbital make-up of the electronic states", "method": {"name": "r²SCAN, with Löwdin's projections of the states", "program": "our DFT code", "known_error": "In our tests on 61 crystals, our DFT code and VASP agreed within 0.05 eV on a centre and 1 point on a share nine times in ten, but another choice of orbitals often changes a share by 10 to 60% of itself, and typically moves a centre by 0.1 eV, or by 0.3 for an early metal's d and 0.7 for a metal's p."}, "notes": ["Our DFT code projects the states on free atoms' orbitals, made orthogonal by Löwdin's method, and our own script averages over energy, so counts and shares are approximate.", "A shell's centre is the mean energy of the middle 80% of its filled states, over all its element's atoms, and its marks are the means around their 10% and 90% points. Its count includes its share of the bonds, so a formally empty shell has one too.", "Energies are from the Fermi level, and states are counted down to −12 eV, or −17 for Ge 4s, Ge 4p, Sb 5s and Sb 5p. A shell may have gaps between its marks, so its centre is a mean and needn't be a level. Weight in a distant band can pull a mark far out, and the centre too.", "Densities of states are of both spins, and are converged to about 5%, except beside narrow peaks and in dips. Those at the Fermi level are averaged over about 0.1 eV, so beside a steep edge they take in its tail.", "These states are calculated without spin–orbit coupling, which would split Au 5d and Sb 5p."], "caution": "Some of these results are doubtful; see the notes after them.", "values": {"filled_shells": {"Au 5d": {"electrons_per_atom": 9.8, "centre_eV": -4.32, "lower_mark_eV": -6.3, "upper_mark_eV": -2.4}, "Ge 4s": {"electrons_per_atom": 1.8, "centre_eV": -7.8, "lower_mark_eV": -11.5, "upper_mark_eV": -1.6}, "Ge 4p": {"electrons_per_atom": 2.7, "centre_eV": -4.23, "lower_mark_eV": -8.2, "upper_mark_eV": -0.6}, "Sb 5s": {"electrons_per_atom": 1.8, "centre_eV": -9.45, "lower_mark_eV": -12.0, "upper_mark_eV": -2.1}, "Sb 5p": {"electrons_per_atom": 3.4, "centre_eV": -4.52, "lower_mark_eV": -8.2, "upper_mark_eV": -0.7}}, "states_at_the_fermi_level_per_eV_per_atom": 0.25, "mean_states_per_eV_per_atom_in_ranges_from_the_fermi_level": {"−1.5 to 0 eV": 0.32, "−0.3 to 0 eV": 0.29, "0 to 0.3 eV": 0.29, "0 to 1.5 eV": 0.29}, "shares_at_the_fermi_level_percent": {"Au 5d": 26, "Sb 5p": 10, "Ge 4p": 9, "Ge 4s": 2, "Sb 5s": 1, "the rest": 53}, "states_at_the_fermi_level_per_eV_per_atom_of_its_element": {"Au 5d": 0.072, "Ge 4s": 0.064, "Ge 4p": 0.35, "Sb 5s": 0.044, "Sb 5p": 0.4}}, "structure": {"cell": {"a": 9.628, "b": 5.926, "c": 10.124}, "sites": [["Au", "2a", 0, 0, 0.0009], ["Au", "2a", 0, 0, 0.5], ["Au", "4c", 0.2452, 0, 0.6684], ["Au", "4c", 0.2513, 0, 0.1671], ["Au", "4d", 0, 0.2476, 0.2488], ["Au", "4e", 0.5, 0.246, 0.7496], ["Au", "8f", 0.2458, 0.2471, 0.9171], ["Ge", "2b", 0.5, 0, 0.0073], ["Sb", "2b", 0.5, 0, 0.4963]], "relaxed_in": "r²SCAN", "starting_structure": "a calculated one from the Alexandria database"}, "ground_state": {"method": "r²SCAN", "program": "our DFT code", "energy_above_hull_meV_per_atom": 84, "magnetic_order": "none"}, "notes_on_the_results": {"notes": ["Within 1.5 eV of the Fermi level the density of states, per eV and atom and averaged over about 0.1 eV, is highest (0.40) at the lower end of that range. Within 1.5 eV of the Fermi level it is lowest (0.25) at the Fermi level.", "The rest of the states lies in shells that aren't named, such as most elements' outer s, or in no orbital, as between the atoms. At the Fermi level it is so large that the named shells are a poor description. Most metals' empty p shells aren't projected on, so their neighbours' counts and shares take in part of that weight."]}, "run_times": {"this_property": ["Our DFT code, r²SCAN single point with density of states (16 atoms, 196 k-points, 1,183-point k-mesh for the density of states): 3.8 min on 16 vCPUs (Intel Xeon)."]}}